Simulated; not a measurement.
{"formula": "Na2HfSe3", "space_group": "C2/m", "property": "effective masses", "method": {"name": "r²SCAN without spin–orbit coupling or phonons, as the bare bands' conductivity masses, averaged over each edge's carriers at 300 K", "program": "The DFT code and BoltzTraP2 26.3.1", "known_error": "In our tests against HSE06 with spin–orbit coupling, r²SCAN's mean masses were 8% off for the electrons of 12 semiconductors and 13% off for the holes of nine, which were mostly too light."}, "notes": ["A carrier's mass is the harmonic mean over directions.", "The distance to the next band is the least at one k-point, among the states within 0.1 eV of the edge.", "Coordinates of k are in the reciprocal axes of the conventional cell.", "The remaining notes are on the crystal's structure and ground state.", "The gap in r²SCAN is typically 20 to 30% too narrow, by our tests.", "With spin–orbit coupling a gap in r²SCAN is usually too narrow, so it needn't be nearer the real one than the gap without."], "structure": {"cell": {"a": 6.916, "b": 11.997, "c": 7.242, "beta": 108.82}, "sites": [["Na", "2a", 0, 0, 0], ["Na", "2d", 0, 0.5, 0.5], ["Na", "4g", 0, 0.343, 0], ["Hf", "4h", 0, 0.1686, 0.5], ["Se", "4i", 0.2134, 0, 0.7215], ["Se", "8j", 0.2437, 0.1809, 0.2765]], "relaxed_in": "r²SCAN", "starting_structure": "a calculated one, made by putting other elements into a structure from the Materials Project or the Crystallography Open Database and relaxing it with the learned potential PET-OMat"}, "values": {"electron_mass_mₑ": 0.77, "electron_masses_by_direction_mₑ": {"at 13° from [101]": 0.56, "along b": 0.78, "at 10° from [10−1]": 1.2}, "electron_density_of_states_mass_mₑ": 0.87, "effective_density_of_conduction_states_at_300_K_per_cm3": 2e+19, "conduction_bottom_at": "zone-boundary point k = (0, 1, 0)", "distance_to_the_next_conduction_band_eV": 0.18, "hole_mass_mₑ": 0.74, "hole_masses_by_direction_mₑ": {"along a": 0.43, "along b": 0.66, "normal to the ab plane": 4.4}, "hole_density_of_states_mass_mₑ": 1.1, "effective_density_of_valence_states_at_300_K_per_cm3": 3e+19, "valence_top_at": "Γ", "distance_to_the_next_valence_band_eV": 0.0}, "ground_state": {"method": "r²SCAN", "program": "dft", "energy_above_hull_meV_per_atom": 0, "magnetic_order": "none"}, "run_times": {"this_property": ["r²SCAN single point with band energies, 6 runs (12 atoms, 36 k-points): from 9 s (bands at 64 k-points) to 37 s (bands at 320 k-points) on 16 vCPUs, summing to 1.9 min.", "BoltzTraP2, band interpolation and Boltzmann transport (12 atoms, 6 bands, 693 irreducible k-points): 34 s on 4 vCPUs (AMD EPYC).", "Together these used 32 vCPU-minutes."]}}